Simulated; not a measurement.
{"formula": "BiOCl", "space_group": "P4/nmm", "property": "relaxed structure and ground state", "method": {"name": "r²SCAN0", "program": "dft", "in_general": "The crystal is relaxed with density functional theory in a plane-wave PAW code, using r²SCAN0, a hybrid of r²SCAN with a quarter of exact exchange, with spin. DFT starts from a learned potential's guess (PET-MAD or PET-OMat) where that lies near the starting structure, and from the starting structure too where the guess goes far. A few collinear magnetic orders are tried wherever a moment survives, and the relaxation keeps the starting symmetry unless such an order lowers it. All this is at 0 K, for perfectly ordered crystals, without zero-point energy, spin–orbit coupling, a Hubbard U or long-range dispersion forces. Here r²SCAN relaxes each crystal first and searches its magnetic orders. r²SCAN0 then relaxes it again on a coarser k-mesh, and its energy is corrected to the usual mesh by the change that r²SCAN shows between the two. In HSE06, where we tested it, that leaves an error of about 2 meV per atom in an insulator, and up to 20 in a metal. Where both functionals give a crystal no moments and a gap of over 0.15 eV, and r²SCAN shows that the coarser mesh displaces its structure, that is corrected in the same way.", "caveats": ["Spin–orbit coupling, which is left out, may narrow this gap. In our tests on 266 insulators with bismuth, pooled over methods from PBE and r²SCAN to hybrids and G₀W₀, it took 0.45 eV off the gap in the median, and up to 1.7."]}, "values": {"volume_Å3_per_atom": 18.88, "density_g_per_cm3": 7.63, "formation_energy_eV_per_atom": -1.341, "band_gap_eV": 4.54, "least_direct_gap_eV": 5.16, "magnetic_order": "none"}, "structure": {"origin_choice": 2, "cell": {"a": 3.866, "c": 7.579}, "sites": [["Bi", "2c", 0.25, 0.25, 0.1637], ["O", "2a", 0.75, 0.25, 0], ["Cl", "2c", 0.25, 0.25, 0.6575]], "relaxed_in": "r²SCAN0", "starting_structure": "a measured one from the Crystallography Open Database", "before_relaxation": {"space_group": "P4/nmm", "origin_choice": 2, "cell": {"a": 3.886, "c": 7.349}, "sites": [["Bi", "2c", 0.25, 0.25, 0.171], ["O", "2a", 0.75, 0.25, 0], ["Cl", "2c", 0.25, 0.25, 0.6472]]}}, "measured": ["Measured at an unlisted temperature: a = 3.886 Å and c = 7.349 Å (Biswas et al., Crystal Growth & Design, 2013; COD 4509949). The relaxed volume is 2.1% larger. In the measured cell, the relaxed fractional coordinates put every atom within 0.08 Å of its measured place."], "notes_on_the_results": {"notes": ["Relaxed BiOCl: space group P4/nmm, 6 atoms in the primitive cell, 18.88 Å³ per atom, 7.63 g/cm³", "Neighbours: Bi has 4 O at 2.30 Å and 4 Cl at 3.05 Å. O has 4 Bi at 2.30 Å. Cl has 4 Bi at 3.05 Å. The shortest Bi–Bi distance is 3.69 Å.", "The strongest bonds, judged by their lengths, form layers, and the shortest contact between those is Cl–Cl at 3.63 Å.", "Formation energy: −1.341 eV per atom, from rhombohedral Bi (space group R-3m), O₂ molecules and Cl₂ molecules.", "Magnetism: no moments.", "r²SCAN had relaxed the crystal to 19.16 Å³ per atom.", "Band gap (r²SCAN0): 4.54 eV, indirect, from a point near k = (0.42, 0, 0.49) to Z. The least direct gap is 5.16 eV, at Z. Spin–orbit coupling, which is left out, may narrow this gap. In our tests on 266 insulators with bismuth, pooled over methods from PBE and r²SCAN to hybrids and G₀W₀, it took 0.45 eV off the gap in the median, and up to 1.7. On this structure r²SCAN's gap is 2.99 eV, and its least direct gap is 3.48 eV. Here k is in the reciprocal axes of the conventional cell."]}, "run_times": {"this_calculation": ["r²SCAN single point, 3 runs (6 atoms): from 2 s (32 k-points) to 9 s (72 k-points, spin-polarised) on 4 vCPUs, summing to 16 s.", "r²SCAN relaxation, 2 runs (6 atoms): 6 s (384 k-points, 2 steps) and 11 s (72 k-points, 6 steps) on 4 vCPUs (Intel Xeon 6975P-C).", "r²SCAN0 relaxation (6 atoms, 32 k-points, 8 steps): 56 s on 16 vCPUs (AMD EPYC).", "r²SCAN single point with band energies, 4 runs (6 atoms, 72 k-points): from 2 s (bands at 15 k-points) to 4 s (bands at 42 k-points) on 4 vCPUs (AMD EPYC), summing to 12 s.", "r²SCAN0 single point with band energies (6 atoms, 72 k-points, bands at 3 k-points): 12 s on 16 vCPUs (AMD EPYC).", "Together these used 21 vCPU-minutes."]}}